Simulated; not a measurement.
{"kind": "the pinning of a ferroelectric domain wall by a point defect", "material": "AlN", "phase": "wurtzite (P6₃mc), whose non-polar parent has flat hexagonal layers. That phase is assumed, and needn't be the stable one, nor switch in practice", "condition": "a bulk crystal strained across its polar axis, by −2% in both directions, with c relaxed, as in a film", "wall": "180° wall on (10-10), the zigzag inversion boundary IDB*", "defect": "O in place of N, with a charge of +1", "site": "at (0.667, 0.333, 0) of the non-polar parent's cell", "method": "Plane-wave PAW DFT at 0 K, with no applied field and no zero-point energy, in our DFT code, whose builds are named with the runs below. The main method is r²SCAN+rVV10, on whose forces the structures were relaxed. The periodic cell has 216 sites and two walls, and is 24 Å long. Its vectors are held at the clean cell's, midway through a step. The defect repeats every 9.1 Å along the wall, one to 92 Å², and every energy is for that area. A uniform background balances its charge, with no correction. Its images make a charged sheet, whose field can attract a wall that is more polarisable than a domain. One wall was put at 4 places, 2.6 Å apart. At each, the defect began on its own site, wherever the switching had carried that, and its diffusion wasn't searched. Deep in a domain the defect lies 7.0 Å or more from either wall. Each time DFT relaxed it, the learned potential PET-MAD then relaxed 11 shaken copies, and DFT tried the lowest other forms that it found, and those from the wall's other places, if any. A wall's stated distance leaves out any slide or lean of under a fifth of a step. At its lowest place, the host's moves and any empty site count from a clean cell whose wall lies only about there, which can shift them by 0.1 Å or more. A climbing elastic band joins each place to the next. It began on the clean wall's path, and on another too where PET-MAD found a lower one from other orders of the moving rows. The wall was held flat, so that all the rows of atoms in one plane reverse together, and PET-MAD proposed the band's steps. A wall that moves row by row meets lower barriers. The values in r²SCAN, PBEsol, LDA and HSE06 are single points on the main method's structures, stretched to each one's own lattice, which tend to agree better than separate relaxations would. Our DFT code's energies are on a shifted 2×2×1 k-mesh, at a cutoff of 540 eV (510 in HSE06). Its search for lower electronic states was on for each of those points, which were closed shells, without spin.", "numerical_checks": "For 55 cases in AlN, GaN and ZnO, a cell of 1.5 or 2 times the area, with longer columns, changed 54 bindings by 0.012 eV on average (7% of their mean size, and 0.15 eV at most, though some under 0.04 eV rose by half or more), and one by 0.22 eV, or 46% (GaN's N vacancy with a charge of +3, which took another form in the wider cell). But the barrier through the defect, less the clean wall's, fell in 46 of the 47 that have one, on average by about 100% of its mean size, and in nine enough to change its sign. For three defects in PbTiO₃, at 2.25 times the area, those two changes were 27% and 87%. For six at HfO₂'s Pbca wall, at twice the area, they were 7% and 104%, and for a charged vacancy the second changed sign. At another of HfO₂'s (010) walls three bindings fell by 8 to 38%, most for a charged vacancy that had held the wall partway through a step. So barriers, and such bindings, hold only for the cell that is named. Other walls of fluorites, and the niobates, hadn't been compared so. In 16 cases VASP's bindings on the same structures differed by 4% on average. Three times as many shaken copies changed none of 15 defects in AlN, HfO₂ and PbTiO₃ by over 1 meV, but shakes can miss a lower form altogether. Only fluorites can have had such starts, and the method says if they did. ", "series": ["The 180° wall on (10-10), the zigzag inversion boundary IDB*, in AlN, a bulk crystal strained across its polar axis, by −2% in both directions, with c relaxed, as in a film, with a defect at (0.667, 0.333, 0) of the non-polar parent's cell, in a supercell of 216 sites, changing the defect", "The 180° wall on (10-10), the zigzag inversion boundary IDB*, in AlN, with O in place of N, with a charge of +1, at (0.667, 0.333, 0) of the non-polar parent's cell, changing the biaxial strain"], "lab_check": "No measured barrier or binding energy was found, nor any directly measured wall energy, so those are unchecked. The main method met five of six marks on walls' structure and gap, which were set beforehand. At GaN's (10-10) wall one domain's Ga layers lie 7.5 pm along c from the other's N layers, against a measured 8 ± 1 (7% less), and the wall expands by 4.7 pm, against 0 ± 4, which is the miss (1.7% of the planes' spacing; Labat et al., doi:10.1021/acsnano.5b03857). That plane is lower than (11-20), as is seen. The gap there is unchanged within 0.4%, where luminescence suggests a fall of 0.55% (arXiv:1607.04036). That met its mark only barely, so small changes of a gap shouldn't be trusted. In GaN with 31% Sc, the steps between facing columns are 2% larger for the metals, and 15% smaller for N, than those imaged in a film that its authors modelled at that share (arXiv:2312.08645).", "frame": "The wall lies in the xy plane, with the domain A above it and B below, and a step moves it upwards, so that B grows. From the non-polar parent, A's cations are shifted against its anions towards +x, and B's towards −x, and at a 90° wall both towards +z as well. A row is a line of atoms along x.", "meanings": "The binding energy is how far the lowest of the wall's places lies below the defect deep in the domain that it prefers. It's about zero or negative for a defect that repels the wall. The highest climb is the largest rise from any place to a later one as the wall passes, where steps beyond those calculated are taken to have the clean barrier.", "binding_energy_eV": {"r²SCAN+rVV10": 0.155, "r²SCAN": 0.155, "PBEsol": 0.15, "LDA": 0.152, "HSE06": 0.159}, "energy_deep_in_B_less_that_deep_in_A_eV": {"r²SCAN+rVV10": 0.0, "r²SCAN": 0.0, "PBEsol": 0.0, "LDA": 0.0, "HSE06": 0.0}, "clean_wall's_barrier_eV": {"r²SCAN+rVV10": 3.814, "r²SCAN": 3.798, "PBEsol": 3.561, "LDA": 3.702, "HSE06": 3.769}, "barrier_of_the_step_through_the_defect_upwards_and_downwards_eV": {"r²SCAN+rVV10": [3.57, 3.823], "r²SCAN": [3.559, 3.813], "PBEsol": [3.32, 3.558], "LDA": [3.447, 3.689], "HSE06": [3.53, 3.784]}, "highest_climb_to_pass_the_defect_upwards_and_downwards_eV": {"r²SCAN+rVV10": [4.019, 3.97], "r²SCAN": [4.004, 3.953], "PBEsol": [3.75, 3.711], "LDA": [3.89, 3.854], "HSE06": [3.976, 3.929]}, "agreement": "The methods agree on the sign of the defect's binding energy to the wall, and span 6% of the largest value. The methods agree on the sign of the barrier of the step through the defect, as the mean of its two directions, less the clean wall's, and span 16% of the largest value. The methods agree on the sign of the highest climb to pass the defect, in the harder direction, less the clean wall's barrier, and span 9% of the largest value.", "as_the_wall_passes": {"states": ["defect deep in A", "wall 4.4 Å below the defect", "top of band 1", "wall 1.8 Å below the defect", "top of band 2", "wall 0.9 Å above the defect", "top of band 3", "wall 3.5 Å above the defect", "defect deep in B"], "energies_eV": {"r²SCAN+rVV10": [0.0, 0.016, 3.812, 0.098, 3.668, -0.155, 3.864, -0.044, 0.0], "r²SCAN": [0.0, 0.016, 3.797, 0.099, 3.658, -0.155, 3.849, -0.044, 0.0], "PBEsol": [0.0, 0.015, 3.561, 0.088, 3.408, -0.15, 3.6, -0.039, 0.0], "LDA": [0.0, 0.015, 3.7, 0.09, 3.537, -0.152, 3.738, -0.04, 0.0], "HSE06": [0.0, 0.016, 3.769, 0.095, 3.625, -0.159, 3.817, -0.042, 0.0]}}, "in_r²SCAN+rVV10": {"clean_wall_energy_mJ_per_m2": 281, "single_domain": {"lattice_Å": {"a": 3.042, "c": 5.026}, "tensile_stress_GPa": {"a": -10.6, "c": 0.0}, "change_of_polarisation_as_the_wall_passes_by_Berry_phases_µC_per_cm2": 289.3}, "deep_in_A": {"O in place of N": {"distances_to_the_nearest_counter_ions_Å": [1.92, 1.92, 1.92, 1.97, 3.16], "Bader_charge": -1.8}, "furthest_move_of_a_host_atom": "Al, by 0.07 Å"}, "deep_in_B": {"O in place of N": {"distances_to_the_nearest_counter_ions_Å": [1.92, 1.92, 1.92, 1.97, 3.16], "Bader_charge": -1.8}, "furthest_move_of_a_host_atom": "Al, by 0.07 Å"}, "at_the_lowest_of_the_wall's_places": {"O in place of N": {"distances_to_the_nearest_counter_ions_Å": [1.89, 1.89, 1.9, 2.01, 3.17], "Bader_charge": -1.79}, "furthest_move_of_a_host_atom": "Al, by 0.11 Å"}}, "from_the_last_filled_level_to_the_first_empty_one_on_the_k-mesh_deep_in_A_deep_in_B_and_at_the_lowest_place_eV": {"about": "The charged sheet bends the bands across this cell, which can narrow these by 1 eV or more, and in a squat cell its images can widen them. So they're neither the crystal's gap nor a lone defect's level.", "r²SCAN+rVV10": [5.31, 5.31, 5.3], "HSE06": [6.07, 6.07, 6.06], "with_the_walls_and_no_defect": {"r²SCAN+rVV10": 5.82, "HSE06": 6.58}}, "structure_in_r²SCAN+rVV10": {"about": "The atoms within 3.9 Å of the defect at the lowest of the wall's places, in Å from it.", "atoms": ["O 0.000 0.000 0.000", "Al -0.641 -1.558 -0.856", "Al -0.641 1.558 -0.856", "Al 0.100 -0.001 1.899", "Al 2.013 0.000 0.012", "N 1.969 0.000 1.832", "N 0.002 -1.507 -2.578", "N 0.002 1.507 -2.578", "N -0.005 3.027 0.012", "N -0.006 -3.027 0.012", "N -2.493 1.505 -0.830", "N -2.493 -1.505 -0.830", "N 2.507 -1.523 -0.843", "N 2.508 1.523 -0.843", "N -0.542 1.515 2.677", "N -0.542 -1.516 2.677", "Al -3.167 0.000 0.002", "Al -0.625 0.000 -3.487", "N -3.033 0.000 1.841", "Al 1.893 -1.520 -2.616", "Al 1.893 1.521 -2.616", "Al 0.088 3.049 1.867", "Al 0.088 -3.049 1.867", "Al 1.907 3.050 0.008", "Al 1.907 -3.050 0.008"]}, "run_times": ["r²SCAN+rVV10 relaxation of the unit cell in our DFT code, with starts or steps proposed by the learned potential PET-MAD, and its Berry phases, 2 runs (4 atoms): 26 to 32 s each on 8 vCPUs (AMD EPYC).", "r²SCAN+rVV10 relaxations and elastic bands of a clean wall in our DFT code, with starts or steps proposed by the learned potential PET-MAD (36 atoms): 352 s on 8 vCPUs (AMD EPYC).", "r²SCAN+rVV10 single points in our DFT code, with a search for lower electronic states (36 atoms): 25 s on 8 vCPUs (AMD EPYC).", "r²SCAN+rVV10 relaxations and elastic bands of the clean wall in the defect's cell, in our DFT code, with starts or steps proposed by the learned potential PET-MAD (216 atoms): 1,679 s on 16 vCPUs (AMD EPYC).", "r²SCAN+rVV10 relaxations of the defect with the wall at one place, in our DFT code, with starts or steps proposed by the learned potential PET-MAD, 6 runs (216 atoms): 93 to 535 s each on 16 vCPUs (AMD EPYC, Intel Xeon).", "r²SCAN+rVV10 relaxations in our DFT code, where the defect's forms at the wall's places differed, from each other's: 6 s on 16 vCPUs (AMD EPYC).", "r²SCAN+rVV10 elastic bands of one step of the wall, in our DFT code, with starts or steps proposed by the learned potential PET-MAD, 3 runs (216 atoms): 1,058 to 1,231 s each on 16 vCPUs (AMD EPYC).", "r²SCAN+rVV10 single points in our DFT code, with a search for lower electronic states, 2 runs (216 atoms): 135 to 438 s each on 16 vCPUs (AMD EPYC).", "r²SCAN relaxation of the unit cell in our DFT code, with starts or steps proposed by the learned potential PET-MAD, and its Berry phases, 2 runs (4 atoms): 22 to 27 s each on 8 vCPUs (AMD EPYC).", "r²SCAN single points in our DFT code, with a search for lower electronic states, 2 runs (216 atoms): 126 to 937 s each on 16 vCPUs (AMD EPYC, Intel Xeon).", "PBEsol relaxation of the unit cell in our DFT code, with starts or steps proposed by the learned potential PET-MAD, and its Berry phases, 2 runs (4 atoms): 20 to 27 s each on 8 vCPUs (AMD EPYC).", "PBEsol single points in our DFT code, with a search for lower electronic states, 2 runs (216 atoms): 75 to 136 s each on 16 vCPUs (AMD EPYC).", "LDA relaxation of the unit cell in our DFT code, with starts or steps proposed by the learned potential PET-MAD, and its Berry phases, 2 runs (4 atoms): 17 to 25 s each on 8 vCPUs (AMD EPYC).", "LDA single points in our DFT code, with a search for lower electronic states, 2 runs (216 atoms): 83 to 148 s each on 16 vCPUs (AMD EPYC).", "HSE06 relaxation of the unit cell in our DFT code, with starts or steps proposed by the learned potential PET-MAD, 2 runs (4 atoms): 19 to 24 s each on 8 vCPUs (AMD EPYC).", "HSE06 single points in our DFT code, with a search for lower electronic states (216 atoms): 1,929 s on 16 vCPUs (AMD EPYC).", "HSE06 single points in our DFT code, with a search for lower electronic states (216 atoms): 101 s on one H100."]}